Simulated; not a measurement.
{"material": "amorphous SiO₂/largely crystalline HfO₂ with an oxide layer of 50% Mg and 50% Sc", "family": "dipole layers between amorphous silica and largely crystalline hafnia", "design": {"dopant": "Sc", "codopant": "Mg", "share": 50}, "added_cations_1e14_per_cm2": {"Mg": 3.63, "Sc": 3.63}, "method": "Learned potentials made this structure. NEP89 quenched the two films, and PET-MAD relaxed them, and then, with every mass set to 25 u, melted the middle of the stack at 5000 K, held it at 3200 K for 4.5 ps, cooled it to 1400 K in 9 ps and then to 100 K, and relaxed it. r²SCAN at 500 eV (PAW, Γ point, dipole correction) then relaxed it for up to 12 steps, towards 0.12 eV/Å. Atoms tagged 0 stayed where the potentials put them, and those tagged 2 moved as one body. The undoped stacks' and crystalline oxides' values were calculated beforehand in the DFT code, with the same PAW files. A threshold shift is the vacuum step of a blank, which is the same stack with a layer of HfO₂, less this stack's.", "check_against_measurements": "This method missed its check: for six elements, differences between mean shifts were 0.32 V off, where 0.25 was allowed and predicting no change gives 0.44. That supports a large change's direction, and not its size. The other quantities are unchecked. Measured with Sc alone, in other stacks: −0.05 V for a whole film of its oxide, with fixed charge taken out (Adachi et al., ECS Transactions 11(4), 157, 2007).", "limits": "There is no silicon channel, gate metal or fixed charge, and the layer was put at the interface by hand. The potentials have no explicit long-range electrostatics. PET-MAD's energies favour large dipoles more than r²SCAN's do, so it probably exaggerates differences between layers. The slab's free faces can set its gap. The melt's height is fixed by an assumed volume for each oxide, which the added thickness mostly repeats.", "note": "This is one small glass. Its step scatters from glass to glass by 0.6 to 1.2 V, depending on the layer, so only the mean of many is a prediction. A state's shares are as the DFT code divides it among the atoms, and another division would give other shares.", "zero_of_the_shifts": "The blank only adds HfO₂ to HfO₂, which should shift nothing, yet its vacuum step lies 0.26 ± 0.05 V from that of the stack with no layer, for an unknown cause. So the zero of these shifts is unsure by about that much, and those from the blank were mostly more negative than the measured ones.", "threshold_shift_of_all_cells_V": {"mean": -0.277, "standard_error": 0.072, "cells": 128, "mean_from_the_stack_with_no_layer": -0.012}, "r2SCAN": {"vacuum_step_hafnia_less_silica_eV": -1.411, "slab_gap_eV": 4.176, "highest_filled_state_shares": {"Si": 0.02, "O": 0.95, "Hf": 0.0, "Sc": 0.02, "Mg": 0.01}, "lowest_empty_state_shares": {"Si": 0.0, "O": 0.41, "Hf": 0.58, "Sc": 0.01, "Mg": 0.0}, "threshold_shift_V": 0.015, "largest_force_left_eV_per_angstrom": 0.084, "dopants": {"Mg": {"effective_coordination_number": 4.4, "oxygen_bond_angstrom": 2.031, "share_of_its_oxygens_on_Si": 0.56, "share_of_its_oxygens_on_Hf": 0.44}, "Sc": {"effective_coordination_number": 4.21, "oxygen_bond_angstrom": 2.038, "share_of_its_oxygens_on_Si": 0.35, "share_of_its_oxygens_on_Hf": 0.71}}, "Si_O_Si_bridges": 43, "oxygens_on_one_Si": 11, "O_O_bonds": 0}, "structure_from_the_learned_potentials": {"cell_angstrom": [10.5, 10.5, 28.0], "elements": "Si O O Si O O O O O O O O O O Si O O O O Si O Si O Si O O O Si O O Si O Si Si O O O O O Si O O Si Si Si Si Si O O O O O O Si Si O O O Si Si Si Si O O O O O O Si Si O O O O Hf O O Hf Hf O O Hf O O O O O Hf Hf O O Hf Hf O O Hf O O O O O Hf O O O Hf Hf Hf O O Hf O O O Hf O O O O O O O O Hf O Hf Hf Hf Hf O O O O O O O O Hf Hf Hf Hf O O O O O Sc O Mg Sc O O Sc O Mg Mg Sc O O O Mg O", "tags": "100111110011010010000000101011011001100100010100000110010011110011111001221221222221111112221121211121212221121212221122112211212111221212221111111111111111111111", "positions_angstrom": [[5.792, 5.285, 9.71], [6.033, 1.217, 6.114], [3.886, 8.082, 8.43], [4.762, 5.426, 12.583], [0.322, 4.429, 12.73], [0.733, 7.204, 11.616], [10.441, 0.714, 9.116], [6.491, 3.837, 9.849], [4.447, 2.524, 7.84], [1.002, 2.716, 5.077], [0.993, 8.912, 13.415], [7.121, 1.475, 10.62], [8.086, 0.843, 7.799], [1.26, 7.795, 9.375], [3.244, 1.565, 8.37], [6.092, 9.52, 7.646], [8.35, 6.542, 12.46], [9.304, 9.105, 7.848], [6.905, 5.936, 5.842], [1.547, 9.244, 5.68], [5.449, 5.414, 8.092], [9.769, 4.477, 8.309], [0.288, 3.91, 7.209], [2.596, 6.413, 5.804], [5.488, 9.617, 10.076], [10.462, 9.365, 5.401], [8.279, 9.972, 10.053], [6.982, 0.121, 6.816], [3.334, 5.117, 13.312], [4.64, 5.372, 10.875], [2.14, 1.703, 5.692], [8.514, 3.493, 11.573], [7.892, 7.236, 11.062], [4.805, 9.402, 8.617], [7.857, 9.764, 5.748], [8.916, 3.28, 9.062], [5.366, 6.912, 12.948], [8.753, 5.523, 7.619], [1.642, 5.239, 5.206], [0.998, 0.976, 10.332], [5.622, 3.816, 5.941], [9.032, 7.354, 5.785], [8.516, 5.862, 6.055], [6.878, 10.25, 10.886], [4.952, 2.414, 6.29], [10.024, 3.135, 12.222], [9.152, 8.893, 6.213], [4.192, 6.049, 5.784], [2.104, 0.169, 5.14], [2.278, 7.878, 5.098], [9.487, 4.816, 5.194], [2.442, 1.593, 9.802], [1.117, 10.06, 11.104], [5.515, 5.344, 6.457], [2.284, 7.912, 8.181], [7.16, 8.596, 11.611], [2.138, 6.531, 7.358], [2.01, 1.713, 7.328], [9.074, 10.436, 8.744], [1.592, 8.712, 11.925], [0.178, 6.846, 10.088], [7.758, 2.929, 10.201], [3.814, 0.082, 8.208], [1.738, 9.137, 7.284], [0.109, 5.336, 9.476], [9.361, 2.359, 13.499], [6.832, 6.467, 10.104], [0.372, 2.124, 11.301], [5.945, 0.074, 13.922], [0.465, 4.179, 5.619], [3.65, 2.209, 5.342], [9.186, 7.422, 10.106], [7.392, 10.097, 22.857], [2.144, 3.086, 22.874], [9.569, 8.512, 18.877], [2.144, 10.09, 22.862], [4.588, 6.582, 22.923], [4.265, 8.286, 18.981], [6.017, 3.086, 21.383], [9.832, 3.089, 22.92], [7.392, 3.093, 22.85], [0.772, 10.091, 21.39], [9.833, 6.593, 22.914], [7.329, 6.316, 15.46], [3.5, 10.086, 17.947], [8.616, 10.295, 18.077], [3.222, 2.568, 18.106], [6.814, 3.268, 17.478], [9.532, 4.693, 18.978], [2.144, 6.593, 22.873], [4.588, 3.08, 22.918], [0.774, 3.092, 21.399], [3.632, 4.626, 18.153], [5.613, 3.067, 19.229], [10.157, 4.84, 21.105], [3.628, 9.415, 16.025], [2.18, 8.338, 20.911], [5.888, 1.492, 17.191], [10.095, 6.619, 19.439], [5.344, 4.784, 17.147], [7.428, 8.34, 20.906], [9.246, 6.456, 16.229], [10.155, 8.342, 21.099], [3.057, 6.597, 18.513], [2.183, 4.843, 20.918], [8.686, 8.341, 22.488], [3.436, 1.333, 22.496], [9.701, 1.311, 18.949], [7.877, 5.235, 17.818], [7.43, 4.848, 20.901], [4.73, 1.221, 18.744], [4.587, 10.083, 22.921], [10.462, 5.182, 17.308], [9.833, 10.091, 22.913], [8.683, 1.341, 22.484], [7.427, 1.341, 20.899], [0.154, 1.718, 17.255], [4.446, 10.344, 14.482], [10.156, 1.344, 21.1], [4.9, 1.334, 21.099], [5.553, 9.96, 19.359], [0.294, 3.127, 19.382], [4.906, 4.837, 21.108], [3.436, 8.332, 22.496], [0.117, 8.002, 17.188], [6.385, 6.59, 17.279], [8.684, 4.84, 22.488], [0.576, 9.074, 15.289], [6.018, 10.086, 21.388], [1.932, 0.088, 15.803], [8.379, 2.832, 18.604], [0.308, 6.082, 14.889], [2.18, 1.345, 20.911], [4.904, 8.334, 21.105], [8.035, 3.209, 15.728], [7.394, 6.592, 22.867], [3.116, 8.486, 11.723], [0.774, 6.591, 21.396], [6.023, 6.587, 21.393], [3.439, 4.834, 22.501], [9.732, 2.132, 15.449], [5.011, 8.128, 17.019], [2.606, 4.79, 16.518], [5.713, 6.852, 19.214], [9.59, 0.154, 15.394], [9.185, 8.167, 15.051], [1.989, 1.914, 16.65], [8.051, 7.842, 17.506], [10.19, 6.305, 13.037], [1.805, 4.686, 14.454], [6.599, 1.493, 14.225], [1.112, 2.855, 15.098], [7.284, 3.182, 13.651], [6.784, 9.337, 14.613], [1.622, 6.548, 17.043], [4.97, 8.491, 11.828], [8.086, 9.536, 16.16], [2.324, 7.988, 15.765], [0.319, 10.063, 19.336], [5.912, 10.433, 12.291], [7.104, 7.426, 13.808], [5.872, 4.317, 13.056]]}, "structure_after_r2SCAN": {"cell_angstrom": [10.5, 10.5, 28.0], "elements": "Si O O Si O O O O O O O O O O Si O O O O Si O Si O Si O O O Si O O Si O Si Si O O O O O Si O O Si Si Si Si Si O O O O O O Si Si O O O Si Si Si Si O O O O O O Si Si O O O O Hf O O Hf Hf O O Hf O O O O O Hf Hf O O Hf Hf O O Hf O O O O O Hf O O O Hf Hf Hf O O Hf O O O Hf O O O O O O O O Hf O Hf Hf Hf Hf O O O O O O O O Hf Hf Hf Hf O O O O O Sc O Mg Sc O O Sc O Mg Mg Sc O O O Mg O", "tags": "100111110011010010000000101011011001100100010100000110010011110011111001221221222221111112221121211121212221121212221122112211212111221212221111111111111111111111", "positions_angstrom": [[5.822, 5.272, 9.688], [6.033, 1.217, 6.114], [3.886, 8.082, 8.43], [4.839, 5.423, 12.54], [0.322, 4.418, 12.684], [0.742, 7.224, 11.61], [10.462, 0.705, 9.08], [6.497, 3.816, 9.807], [4.447, 2.524, 7.84], [1.002, 2.716, 5.077], [1.153, 8.945, 13.395], [7.14, 1.477, 10.594], [8.086, 0.843, 7.799], [1.26, 7.796, 9.37], [3.244, 1.565, 8.37], [6.092, 9.52, 7.646], [8.397, 6.541, 12.415], [9.304, 9.105, 7.848], [6.905, 5.936, 5.842], [1.547, 9.244, 5.68], [5.449, 5.414, 8.092], [9.769, 4.477, 8.309], [0.288, 3.91, 7.209], [2.596, 6.413, 5.804], [5.491, 9.642, 10.07], [10.462, 9.365, 5.401], [8.311, 9.987, 10.058], [6.982, 0.121, 6.816], [3.408, 5.089, 13.234], [4.68, 5.378, 10.849], [2.14, 1.703, 5.692], [8.529, 3.511, 11.533], [7.917, 7.229, 11.023], [4.805, 9.402, 8.617], [7.857, 9.764, 5.748], [8.927, 3.269, 9.038], [5.406, 6.915, 12.929], [8.753, 5.523, 7.619], [1.642, 5.239, 5.206], [1.014, 0.966, 10.295], [5.622, 3.816, 5.941], [9.032, 7.354, 5.785], [8.516, 5.862, 6.055], [6.897, 10.253, 10.865], [4.952, 2.414, 6.29], [10.038, 3.126, 12.155], [9.152, 8.893, 6.213], [4.192, 6.049, 5.784], [2.104, 0.169, 5.14], [2.278, 7.878, 5.098], [9.487, 4.816, 5.194], [2.459, 1.594, 9.801], [1.129, 10.056, 11.074], [5.515, 5.344, 6.457], [2.284, 7.912, 8.181], [7.158, 8.573, 11.557], [2.138, 6.531, 7.358], [2.01, 1.713, 7.328], [9.085, 10.44, 8.734], [1.642, 8.712, 11.874], [0.185, 6.852, 10.083], [7.765, 2.925, 10.173], [3.814, 0.082, 8.208], [1.738, 9.137, 7.284], [0.098, 5.336, 9.485], [9.399, 2.299, 13.405], [6.887, 6.433, 10.064], [0.385, 2.132, 11.232], [6.069, 0.077, 13.908], [0.465, 4.179, 5.619], [3.65, 2.209, 5.342], [9.207, 7.454, 10.074], [7.82, 10.014, 22.727], [2.572, 3.003, 22.744], [9.799, 8.442, 18.816], [2.572, 10.008, 22.732], [5.015, 6.5, 22.793], [4.547, 8.202, 18.925], [6.444, 3.004, 21.253], [10.259, 3.007, 22.79], [7.819, 3.011, 22.72], [1.199, 10.009, 21.261], [10.261, 6.511, 22.784], [7.533, 6.27, 15.367], [3.76, 9.952, 17.975], [8.88, 10.24, 18.002], [3.506, 2.459, 17.986], [7.082, 3.211, 17.414], [9.802, 4.61, 18.895], [2.572, 6.511, 22.743], [5.015, 2.998, 22.788], [1.201, 3.01, 21.27], [3.849, 4.521, 18.027], [5.92, 2.973, 19.148], [10.584, 4.758, 20.975], [3.798, 9.345, 16.028], [2.608, 8.256, 20.781], [6.193, 1.398, 17.122], [10.285, 6.545, 19.37], [5.573, 4.697, 17.068], [7.856, 8.258, 20.776], [9.444, 6.399, 16.195], [10.583, 8.26, 20.969], [3.316, 6.496, 18.403], [2.611, 4.761, 20.788], [9.114, 8.259, 22.358], [3.864, 1.251, 22.366], [9.982, 1.244, 18.862], [8.133, 5.172, 17.716], [7.858, 4.766, 20.772], [5.028, 1.133, 18.665], [5.015, 10.001, 22.791], [10.714, 5.132, 17.24], [10.261, 10.009, 22.784], [9.111, 1.258, 22.355], [7.855, 1.259, 20.769], [0.337, 1.716, 17.132], [4.59, 10.295, 14.492], [10.583, 1.262, 20.971], [5.328, 1.252, 20.969], [5.889, 9.875, 19.248], [0.622, 3.055, 19.267], [5.333, 4.755, 20.978], [3.864, 8.25, 22.366], [0.333, 7.917, 17.135], [6.6, 6.512, 17.184], [9.111, 4.758, 22.358], [0.758, 9.042, 15.274], [6.445, 10.004, 21.258], [2.124, 0.052, 15.85], [8.652, 2.775, 18.538], [0.471, 6.05, 14.819], [2.608, 1.263, 20.781], [5.332, 8.252, 20.975], [8.242, 3.178, 15.652], [7.821, 6.51, 22.737], [3.154, 8.461, 11.598], [1.202, 6.509, 21.266], [6.45, 6.505, 21.263], [3.867, 4.752, 22.371], [9.906, 2.065, 15.329], [5.229, 8.04, 16.932], [2.78, 4.628, 16.414], [6.012, 6.756, 19.13], [9.766, 0.105, 15.33], [9.378, 8.135, 15.039], [2.18, 1.958, 16.537], [8.25, 7.79, 17.451], [10.225, 6.298, 13.02], [1.886, 4.627, 14.338], [6.65, 1.529, 14.202], [1.256, 2.772, 14.924], [7.378, 3.199, 13.631], [6.968, 9.354, 14.545], [1.847, 6.463, 16.953], [5.002, 8.494, 11.814], [8.257, 9.488, 16.121], [2.514, 7.932, 15.708], [0.598, 9.988, 19.226], [5.981, 10.443, 12.283], [7.172, 7.413, 13.765], [5.96, 4.332, 13.009]]}, "run_times": ["melt and quench of 2 cells with the learned potential PET-MAD, 64 runs (162 atoms): 2,001 to 4,975 s each on 4 vCPUs (AMD EPYC, Intel Xeon).", "r²SCAN relaxation, 128 runs (162 atoms): 108 to 693 s each on 16 vCPUs (AMD EPYC, Intel Xeon).", "HSE06 single point, 4 runs (162 atoms): 415 to 692 s each on 16 vCPUs (AMD EPYC)."]}